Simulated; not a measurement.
{"formula": "CuInO2", "space_group": "R-3m", "property": "relaxed structure and ground state", "method": {"name": "r²SCAN+D4", "program": "dft", "in_general": "The crystal is relaxed with density functional theory in a plane-wave PAW code, using r²SCAN+D4, with spin. That is r²SCAN, a meta-GGA functional, with the D4 correction for dispersion forces. DFT starts from a learned potential's guess (PET-MAD or PET-OMat) where that lies near the starting structure, and from the starting structure too where the guess goes far. A few collinear magnetic orders are tried wherever a moment survives, and the relaxation keeps the starting symmetry unless such an order lowers it. All this is at 0 K, for perfectly ordered crystals, without zero-point energy, spin–orbit coupling or a Hubbard U. D4 adds an attraction between pairs of atoms, whose strength goes by their elements, their numbers of neighbours and their estimated charges, and a term for triples. For many elements the pairs' strength can change abruptly with the number of neighbours, which put steps of up to 40 meV per atom in the energies of their measured crystals as we scaled the cells. Such steps turned up with Be, Na, Mg, K, Ca, Cr, Mn, Fe, Co, Ni, Rb, Sr, Tc, Ru, Pd, In, Sn, Cs, Ba, Eu, Re, Os, Tl and Pb, though seldom with some of them. Smaller ones, of up to about 7 meV per atom, also turned up with some of the other elements, most often Mo and W.", "caveats": ["r²SCAN binds monovalent Cu in oxides too weakly against divalent Cu and the metal, by about 0.1 eV for each Cu atom in our test against measurement. So it makes Cu₂O unstable against CuO and Cu, though the real one is stable."]}, "notes": ["r²SCAN binds monovalent Cu in oxides too weakly against divalent Cu and the metal, by about 0.1 eV for each Cu atom in our test against measurement. So it makes Cu₂O unstable against CuO and Cu, though the real one is stable.", "The dispersion term of r²SCAN+D4 can change abruptly with an atom's number of neighbours. As we scaled measured crystals' cells, this put steps of up to 8 meV per atom in the energies of some with In. We didn't check this crystal or its elements' references for such a step. One could make its cell and energy wrong."], "structure": {"cell": {"a": 3.295, "c": 17.304}, "sites": [["Cu", "3a", 0, 0, 0], ["In", "3b", 0, 0, 0.5], ["O", "6c", 0, 0, 0.1055]], "relaxed_in": "r²SCAN+D4", "starting_structure": "a measured one from the Crystallography Open Database", "before_relaxation": {"space_group": "R-3m", "cell": {"a": 3.292, "c": 17.388}, "sites": [["Cu", "3a", 0, 0, 0], ["In", "3b", 0, 0, 0.5], ["O", "6c", 0, 0, 0.1061]]}}, "values": {"volume_Å3_per_atom": 13.56, "density_g_per_cm3": 6.44, "formation_energy_eV_per_atom": -1.35, "band_gap_eV": 0.71, "least_direct_gap_eV": 1.21, "magnetic_order": "none"}, "measured": ["Measured at an unlisted temperature: a = 3.292 Å and c = 17.388 Å (Shimode et al., Journal of Solid State Chemistry 151, 16, 2000; COD 1521924). The relaxed volume is 0.3% smaller. In the measured cell, the relaxed fractional coordinates put every atom within 0.01 Å of its measured place."], "notes_on_the_results": {"notes": ["Relaxed CuInO₂: space group R-3m, 4 atoms in the primitive cell, 13.56 Å³ per atom, 6.44 g/cm³", "Neighbours: Cu has 2 O at 1.83 Å (180° apart). In has 6 O at 2.18 Å [InO₆ octahedron, angles 82 to 98°]. O has 1 Cu at 1.83 Å and 3 In at 2.18 Å. The shortest Cu–Cu distance is 3.29 Å, In–In 3.29 Å and Cu–In 3.45 Å.", "Formation energy: −1.350 eV per atom, from fcc Cu (space group Fm-3m), fcc In (space group Fm-3m, not its usual form) and O₂ molecules.", "Magnetism: no moments. No lower state came from starting with parallel or opposed spins.", "Band gap (r²SCAN+D4): 0.71 eV, indirect, from a point near k = (0.27, 0.37, 0.87) to Γ. The least direct gap is 1.21 eV, at Γ. Here k is in the reciprocal axes of the conventional cell."]}, "run_times": {"this_calculation": ["r²SCAN+D4 single point, 4 runs: from 2 s (4 atoms, 256 k-points, light settings) to 16 s (4 atoms, 196 k-points, spin-polarised) on 4 vCPUs, summing to 36 s.", "r²SCAN+D4 relaxation (4 atoms, 432 k-points, 5 steps): 13 s on 4 vCPUs (Intel Xeon).", "r²SCAN+D4 single point with band energies, 2 runs (4 atoms, 500 k-points): 4 s (bands at 27 k-points) and 6 s (bands at 214 k-points) on 4 vCPUs (Intel Xeon).", "Together these used 3.9 vCPU-minutes."]}}